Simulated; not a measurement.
{"material": "amorphous Sn₈₀In₁₂W₈ oxide", "nominal_atomic_percent": {"In": 3.97, "O": 66.89, "Sn": 26.49, "W": 2.65}, "how_its_cells_were_made": "The learned potential PET-MAD-S 1.6 cooled 6 melts of about 100 atoms (starting temperature 3300 to 3700 K) at 72 to 82 K/ps, with its pressure corrected to DFT's, to 45% of their starting temperature, and then to 300 K in a few ps. VASP, in r²SCAN+rVV10 without spin, then relaxed each glass's atoms and volume at 0 K. Springs kept the hot anions from pairing. So fast a quench leaves more disorder than a real glass has, and the composition may really crystallise or unmix.", "cell": "Number 2 of 6. One cell's values scatter about the glass's.", "atoms_in_the_cell": {"In": 4, "O": 66, "Sn": 27, "W": 2}, "structure": {"method": "A learned potential's quench, last relaxed in r²SCAN+rVV10 by our DFT code.", "cubic_cell_side_angstrom": 10.717, "positions_angstrom": {"In": [[4.51, 1.32, 6.35], [4.26, 4.32, 4.61], [6.6, 9.86, 7.43], [6.99, 6.65, 5.52]], "O": [[10.37, 9.03, 7.87], [1.92, 10.37, 8.99], [5.76, 5.68, 4.08], [0.66, 5.8, 3.97], [9.5, 10.64, 3.66], [3.04, 8.47, 0.22], [4.3, 6.4, 9.42], [5.3, 2.43, 1.14], [7.07, 5.12, 9.72], [3.14, 10.32, 6.0], [1.0, 6.99, 9.65], [1.09, 5.56, 1.18], [6.25, 6.29, 7.61], [9.87, 0.68, 1.18], [2.97, 8.28, 7.79], [0.41, 2.93, 2.18], [3.97, 6.17, 1.56], [0.37, 4.23, 6.43], [9.4, 6.71, 0.41], [0.3, 9.07, 5.42], [8.16, 2.51, 1.32], [0.97, 3.61, 8.96], [9.46, 2.4, 7.36], [5.76, 10.3, 5.42], [7.54, 2.47, 3.84], [6.37, 2.29, 6.86], [10.19, 1.13, 9.43], [6.48, 7.63, 0.72], [4.88, 8.63, 2.9], [2.22, 3.74, 4.95], [1.62, 10.49, 1.73], [3.17, 6.11, 5.16], [6.89, 0.01, 2.86], [2.84, 4.43, 10.46], [9.01, 6.32, 5.24], [10.43, 9.2, 10.49], [6.25, 4.91, 1.58], [8.25, 0.47, 5.98], [2.46, 5.44, 7.54], [3.33, 3.58, 2.58], [8.02, 4.36, 6.94], [1.39, 1.05, 4.06], [9.74, 6.32, 8.14], [4.05, 0.05, 0.09], [4.87, 2.36, 4.55], [1.92, 1.96, 0.34], [5.54, 8.7, 8.79], [6.72, 0.19, 0.26], [7.92, 8.65, 6.21], [8.94, 4.97, 2.34], [5.03, 7.76, 5.94], [7.17, 2.53, 9.56], [8.21, 7.99, 9.17], [0.94, 6.98, 6.44], [2.7, 2.22, 7.04], [2.53, 8.99, 3.58], [3.94, 0.67, 2.77], [7.26, 7.91, 3.71], [9.92, 2.57, 4.71], [9.61, 4.05, 10.2], [10.56, 8.23, 2.54], [4.69, 4.43, 6.9], [4.68, 3.15, 9.25], [4.87, 0.4, 8.29], [8.0, 10.68, 8.69], [0.6, 0.62, 6.71]], "Sn": [[7.71, 9.81, 4.39], [6.36, 3.96, 8.1], [9.87, 4.28, 8.1], [7.99, 4.4, 0.68], [5.92, 6.9, 2.43], [6.42, 7.06, 9.57], [5.83, 1.62, 2.95], [0.79, 3.73, 0.28], [2.93, 3.71, 8.35], [3.76, 9.52, 9.24], [3.54, 9.65, 1.79], [4.15, 6.54, 7.33], [0.79, 0.22, 10.63], [1.0, 2.31, 5.69], [8.1, 2.55, 5.8], [8.4, 1.05, 10.5], [2.25, 1.88, 2.44], [10.3, 6.35, 2.33], [9.74, 7.65, 6.44], [9.4, 1.89, 2.84], [9.57, 0.39, 7.61], [4.18, 9.1, 4.78], [0.62, 9.74, 3.55], [5.46, 1.39, 10.06], [4.42, 4.25, 1.05], [1.54, 9.55, 7.03], [2.63, 6.52, 0.01]], "W": [[9.95, 7.66, 9.72], [1.47, 5.53, 5.52]]}}, "density": {"method": "The volume that VASP's r²SCAN+rVV10 gave after the learned potential's quench.", "known_error": "It was 4% from the measured density (root mean square) in 45 oxide glasses and dense films.", "g_per_cm3": 6.86}, "thermal_conductivity": {"method": "Calculated by the harmonic theory of Allen and Feldman, in r²SCAN+rVV10 without spin, by our plane-wave PAW DFT code. That relaxed the cell's atoms again at its volume, to 0.003 eV/Å, and found its force constants by perturbation theory, at 500 eV and Γ. They were interpolated to 4×4×4 wavevectors, with the long-ranged forces of the Born charges. A mode's diffusivity sums its couplings to the others by the heat flux, and we gave that sum's delta function a Gaussian's standard deviation of 1.1 meV, which is four spacings of the lower half of the modes. The modes have Bose–Einstein statistics, and the structure is frozen at every temperature. Anharmonicity, the long free paths of sound waves, any electrons' heat and a film's interfaces are left out.", "known_error": "It usually reads low, and it failed its check on films. For about 55 bulk oxide glasses at room temperature, it gave a median 0.8 of the measured value, and 0.65 to 1.1 for eight in ten. About a quarter of those were measured as diffusivities, which we multiplied by our own heat capacities. For 19 oxide and nitride films the median was 0.8 too, but that range was 0.5 to 1.6, and it predicted the changes between one laboratory's films no better than assuming none. In–Zn and In–Ga–Zn oxides read 0.45 to 0.75, and no oxide of Hf or Zr could be checked. Other temperatures are nearly unchecked, and the cold values can be much lower still, as Si₃N₄'s was at 100 K.", "at_300_k_w_per_m_k": 0.84, "along_x_y_and_z_at_300_k_w_per_m_k": [0.862, 0.787, 0.872], "by_temperature_w_per_m_k": {"100 K": 0.439, "150 K": 0.597, "200 K": 0.708, "250 K": 0.786, "300 K": 0.84, "400 K": 0.908, "500 K": 0.944, "600 K": 0.966}}, "dielectric_response": {"method": "Perturbation theory in r²SCAN+rVV10 by our DFT code, on a shifted 2×2×2 mesh, with the ions' part from the harmonic modes at Γ. One soft mode can dominate that part in a cell.", "known_error": "These weren't themselves checked against measurements. In 356 oxide cells both constants were a median 2% above those of a method in VASP, whose static constant erred by about 25% against measured oxides. That one was 1.6 to 1.8 times too high for five of nine films with much La or Zr, and only 0.4 to 0.6 of the four highest measured constants, those of Nb₂O₅, SrTa₂O₆, LaLuO₃ and a bismuth borate.", "electronic_dielectric_constant": 4.51, "static_dielectric_constant": 15.8, "mean_born_charges_e": {"In": 3.49, "O": -2.13, "Sn": 4.23, "W": 6.09}}, "run_times": ["r²SCAN+rVV10 relaxation, perturbation theory with a field and Allen–Feldman sums in our DFT code (99 atoms): 666 s on 16 vCPUs (AMD EPYC)."]}